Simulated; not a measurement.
{"material": "BeO with Zn on 16.7% of the cation sites, stress-free", "series": ["BeO with n Zn on cation sites, in a cell of 48 formula units, stress-free: the number n changes"], "method": "Plane-wave PAW DFT in our DFT code, with static nuclei, in a neutral periodic cell of 48 formula units, Be40Zn8O48. Structures were searched with the learned potential PET-MAD, which also proposed the steps, and relaxed on r²SCAN+rVV10's forces at the k-point (¼, ¼, ¼). Values in r²SCAN, PBEsol and LDA are each relaxed again in that functional, on its own lattice, and HSE06's are single points on the r²SCAN+rVV10 structures. Energies, gaps and charges are taken on four k-points that include Γ, after a search for lower electronic states, which also tries spin in the main method, and in the others if the gap is narrow. A gap is between the last filled and the first empty level there, a defect's included. The smooth cutoff is centred at 570 eV, or 510 eV in HSE06. The cell's size and c/a are free, and it keeps its hexagonal shape. The cations are in one fixed quasi-random arrangement. Coordinations are Hoppe's effective ones, with their weighted bond lengths. The dopants' and vacancies' sites aren't searched again in the reversed state, so it can differ in energy. Uniform reversal is a climbing elastic band on which the columns of atoms along c are held in step. The atoms are otherwise free. A barrier is its top over the starting state. That top wasn't tested for a second unstable direction, so a lower way may lie beside it. The polarisation is half the charge that a reversal moves along c, by Berry phases. Those phases, and the images' and the reversed state's energies, are at (¼, ¼, ¼). The steepest slope is the field along c at which the band's own path would run downhill throughout. Nothing is relaxed in a field, so it only estimates the intrinsic coercive field. Real films switch by nuclei and moving walls, at lower fields. The free path holds no atoms, and its barrier depends on the cell's size. It was searched with PET-MAD, on which its way between the saddles rests. The other methods have only the saddle that is highest in the main one.", "known_errors": ["The checks against measurements give mean differences, for r²SCAN+rVV10 unless another method is named. Our marks were set beforehand. A value's is in brackets, and changes between compositions or stresses have to be within 50% of their size, with 80% going the right way.", "The polarisation, against the remanent one of AlScN, AlBN, AlYN, AlGdN, GaScN and ZnMgO films: 7% off on 15 values (mark 10%); the changes are 37% off; 6 of 6 go the right way. This met our marks.", "The steepest slope of a uniform reversal's energy against its polarisation, in stress-free cells, against alloy films' coercive fields: 4.0 times as large on 9 values (mark 50%). This missed our marks. In clamped AlScN it's 6 times. Films switch by nuclei and moving walls.", "That slope's relative changes, against those of coercive fields: the changes are 39% off; 12 of 14 go the right way. This met our marks.", "Barriers have no measured values. Other dopants weren't checked, nor the effects of vacancies.", "VASP's r²SCAN+rVV10 differs by 1% on 6 barriers (of 228 meV per formula unit on average).", "In undoped crystals, on 24 barriers (of 409 meV per formula unit on average), the differences from the RPA are 3% for r²SCAN+rVV10, 4% for r²SCAN, 8% for PBEsol, 4% for LDA and 2% for HSE06.", "The free path is searched twice, the second time harder, and the lower sound one is kept. ", "Our DFT code warns that the Berry phases' mesh is coarse, but 2×2×4 k-points changed 7 polarisations by 0.2% at most.", "Another quasi-random arrangement of the dopants changed 12 uniform barriers by 4% on average, and 19 meV per formula unit at most."], "starting_state": {"r²SCAN+rVV10": {"a_A": 2.78, "c_A": 4.507, "c_over_a": 1.621, "mean_u": 0.3781, "least_and_most_buckling_of_a_column_A": [0.32, 0.66], "volume_per_cation_site_A3": 15.09, "by_element": {"Be": {"coordination": 4.0, "bond_A": 1.66, "bader_charge_e": 1.76}, "Zn": {"coordination": 4.0, "bond_A": 1.908, "bader_charge_e": 1.29}, "O": {"coordination": 3.7, "bond_A": 1.675, "bader_charge_e": -1.68}}}, "gap_eV": {"r²SCAN+rVV10": 5.41, "HSE06": 6.74}}, "uniform_reversal": {"by the layered hexagonal structure": {"motion": "Each buckled layer flattens, and buckles the other way.", "barrier_meV_per_formula_unit": {"r²SCAN+rVV10": 265.7, "r²SCAN": 243.3, "PBEsol": 266.7, "LDA": 298.7, "HSE06": 235.0}, "polarisation_uC_per_cm2": {"r²SCAN+rVV10": 115.7, "r²SCAN": 115.2, "PBEsol": 115.4, "LDA": 118.1}, "steepest_slope_as_a_field_there_and_back_MV_per_cm": {"r²SCAN+rVV10": [43.3, 43.8], "r²SCAN": [45.0, 45.8], "PBEsol": [42.9, 43.7], "LDA": [44.8, 45.4]}, "reversed_state's_energy_meV_per_formula_unit": {"r²SCAN+rVV10": 0.4, "r²SCAN": 0.3, "PBEsol": 0.3, "LDA": 0.3}, "r²SCAN+rVV10": {"anions'_mean_travel_against_the_cations_A": 1.099, "effective_charge_of_an_anion_over_that_travel_e": -1.98, "images": {"charge_switched_uC_per_cm2": [0.0, 4.3, 16.9, 35.5, 59.2, 87.1, 117.0, 145.7, 172.7, 195.8, 214.5, 227.3, 231.4], "energy_meV_per_formula_unit": [0.0, 15.4, 66.0, 137.6, 205.2, 251.1, 265.8, 251.8, 207.5, 140.6, 68.0, 15.7, 0.4], "largest_force_left_eV_per_A": 0.03}}, "top": {"r²SCAN+rVV10": {"a_A": 2.788, "c_A": 5.112, "c_over_a": 1.834, "mean_u": 0.5015, "least_and_most_buckling_of_a_column_A": [-0.02, 0.0], "volume_per_cation_site_A3": 17.2, "by_element": {"Be": {"coordination": 3.0, "bond_A": 1.567, "bader_charge_e": 1.76}, "Zn": {"coordination": 3.2, "bond_A": 1.866, "bader_charge_e": 1.31}, "O": {"coordination": 2.7, "bond_A": 1.576, "bader_charge_e": -1.69}}}, "gap_eV": {"r²SCAN+rVV10": 4.6, "HSE06": 5.96}}}}, "lowest_free_path_found": {"search": "PET-MAD relaxed 10 paths, towards 1 reversed state. The one that was kept, by its r²SCAN+rVV10 top, began as the route by the layered hexagonal structure, taken by single columns. It has 20 high summits in PET-MAD, of which r²SCAN+rVV10 refined 1.", "barrier_meV_per_formula_unit": {"r²SCAN+rVV10": 59.2, "r²SCAN": 55.9, "PBEsol": 56.9, "LDA": 62.9, "HSE06": 53.2}, "r²SCAN+rVV10": {"barrier_eV_per_cell": 2.84, "barrier_over_the_lowest_uniform_one": 0.22, "columns_at_the_top": {"under a fifth of the way": 15, "on their way": 2, "over four fifths of the way": 7}}, "top": {"r²SCAN+rVV10": {"a_A": 2.788, "c_A": 4.565, "c_over_a": 1.637, "mean_u": 0.4597, "least_and_most_buckling_of_a_column_A": [-0.66, 0.65], "volume_per_cation_site_A3": 15.37, "by_element": {"Be": {"coordination": 3.9, "bond_A": 1.654, "bader_charge_e": 1.76}, "Zn": {"coordination": 3.9, "bond_A": 1.907, "bader_charge_e": 1.29}, "O": {"coordination": 3.6, "bond_A": 1.668, "bader_charge_e": -1.68}}}, "gap_eV": {"r²SCAN+rVV10": 5.13, "HSE06": 6.47}}}, "changes": {"from": "BeO, stress-free", "the barrier to uniform reversal by the layered hexagonal structure, in meV per formula unit": {"r²SCAN+rVV10": -37.1, "r²SCAN": -29.7, "PBEsol": -30.8, "HSE06": -51.7, "methods_agree_on_the_sign": "yes among these, but there is no value in LDA", "note": "The other case's record lists a doubt on this."}, "the barrier on the lowest free path found, in meV per formula unit": {"r²SCAN+rVV10": -3.1, "r²SCAN": -3.0, "PBEsol": -3.3, "LDA": -3.3, "HSE06": -3.4, "methods_agree_on_the_sign": "yes"}, "the polarisation that reverses by the layered hexagonal structure, in μC/cm²": {"r²SCAN+rVV10": -8.7, "r²SCAN": -8.8, "PBEsol": -8.4, "LDA": -8.4, "methods_agree_on_the_sign": "yes"}}, "r²SCAN+rVV10_structure_at_the_top_by_the_layered_hexagonal_structure": {"cell_A": [[8.363, 0.0, 0.0], [0.0, 9.656, 0.0], [0.0, 0.0, 10.225]], "fractional_positions": {"Be": "0.0057 0.0037 0.9663; 0.1664 0.2510 0.9630; 0.0002 0.1604 0.2132; 0.1658 0.4068 0.2277; 0.9874 0.9967 0.4711; 0.1535 0.2468 0.4750; 0.9949 0.1690 0.7253; 0.1525 0.4079 0.7102; 0.0066 0.5011 0.9696; 0.1659 0.7540 0.9652; 0.0112 0.6783 0.2007; 0.1654 0.9259 0.2067; 0.9873 0.4989 0.4690; 0.1524 0.7507 0.4705; 0.9954 0.6678 0.7371; 0.1572 0.9232 0.7300; 0.3263 0.0024 0.9645; 0.4945 0.2586 0.9578; 0.3269 0.1677 0.2198; 0.4923 0.3919 0.2267; 0.5090 0.2458 0.4825; 0.3276 0.1581 0.7184; 0.3287 0.4999 0.9608; 0.4926 0.7467 0.9743; 0.4959 0.9320 0.2146; 0.5101 0.7535 0.4653; 0.5079 0.9223 0.7234; 0.8365 0.2598 0.9716; 0.6648 0.1589 0.2117; 0.6771 0.9977 0.4712; 0.8321 0.2455 0.4675; 0.6728 0.1626 0.7275; 0.8410 0.4205 0.7278; 0.6646 0.5030 0.9698; 0.8396 0.7466 0.9733; 0.8409 0.9224 0.2023; 0.6759 0.4977 0.4678; 0.8344 0.7484 0.4660; 0.6830 0.6769 0.7262; 0.8393 0.9182 0.7356", "Zn": "0.3300 0.9993 0.4712; 0.5110 0.4120 0.7157; 0.3280 0.6548 0.2309; 0.3293 0.4925 0.4779; 0.3338 0.6777 0.7061; 0.6647 0.0038 0.9676; 0.8433 0.4154 0.2097; 0.6703 0.6679 0.2133", "O": "0.0029 0.0029 0.2091; 0.1598 0.2458 0.2167; 0.9939 0.1595 0.4733; 0.1312 0.4040 0.4731; 0.9963 0.0075 0.7296; 0.1623 0.2443 0.7225; 0.9984 0.1709 0.9669; 0.1685 0.4154 0.9673; 0.0316 0.5172 0.2123; 0.1573 0.7694 0.1980; 0.9953 0.6613 0.4713; 0.1366 0.9071 0.4730; 0.0008 0.5012 0.7279; 0.1419 0.7646 0.7392; 0.0030 0.6640 0.9682; 0.1664 0.9219 0.9655; 0.3283 0.0073 0.2232; 0.4979 0.2341 0.2192; 0.3310 0.1941 0.4753; 0.5303 0.4055 0.4896; 0.3301 0.9935 0.7145; 0.4997 0.2191 0.7223; 0.3326 0.1684 0.9647; 0.4945 0.4233 0.9525; 0.3333 0.4650 0.2494; 0.4935 0.7784 0.2232; 0.3312 0.6925 0.4713; 0.5265 0.9109 0.4753; 0.3078 0.4869 0.6933; 0.5297 0.7631 0.7180; 0.3297 0.6623 0.9677; 0.4728 0.9059 0.9643; 0.6681 0.9981 0.2021; 0.8325 0.2240 0.2186; 0.6700 0.1601 0.4735; 0.8313 0.4121 0.4592; 0.6755 0.0007 0.7373; 0.8318 0.2556 0.7219; 0.6659 0.1977 0.9674; 0.8377 0.4241 0.9790; 0.6356 0.4806 0.2051; 0.8583 0.7635 0.2114; 0.6698 0.6614 0.4608; 0.8316 0.9115 0.4692; 0.6949 0.5173 0.7336; 0.8403 0.7565 0.7292; 0.6656 0.6700 0.9793; 0.8577 0.9067 0.9705"}}, "run_times": ["one route's r²SCAN+rVV10 relaxations and elastic bands in our DFT code, with starts and steps from PET-MAD (96 atoms): 631 s on 8 vCPUs (AMD EPYC 9755).", "a search for paths with PET-MAD, and its r²SCAN+rVV10 saddles in our DFT code, 2 runs (96 atoms): 2,231 to 6,043 s each on 16 vCPUs (AMD EPYC 9755, Intel Xeon 6975P-C).", "r²SCAN+rVV10 single points in our DFT code, with a search for lower electronic states and Bader charges (96 atoms): 296 s on 8 vCPUs (AMD EPYC 9755).", "the phases, bands and saddle relaxed again in r²SCAN, in our DFT code, with steps from PET-MAD (96 atoms): 431 s on 8 vCPUs (AMD EPYC 9755).", "r²SCAN single points in our DFT code, with a search for lower electronic states (96 atoms): 47 s on 8 vCPUs (AMD EPYC 9755).", "the phases, bands and saddle relaxed again in PBEsol, in our DFT code, with steps from PET-MAD (96 atoms): 446 s on 8 vCPUs (AMD EPYC 9755).", "PBEsol single points in our DFT code, with a search for lower electronic states (96 atoms): 37 s on 8 vCPUs (AMD EPYC 9755).", "the phases, bands and saddle relaxed again in LDA, in our DFT code, with steps from PET-MAD (96 atoms): 427 s on 8 vCPUs (AMD EPYC 9755).", "LDA single points in our DFT code, with a search for lower electronic states (96 atoms): 33 s on 8 vCPUs (AMD EPYC 9755).", "HSE06 single points in our DFT code, with a search for lower electronic states (96 atoms): 24 s on one H100.", "r²SCAN+rVV10 single points in our DFT code, with a search for lower electronic states and Berry phases (96 atoms): 109 s on 8 vCPUs (AMD EPYC 9755).", "r²SCAN single points in our DFT code, with a search for lower electronic states and Berry phases (96 atoms): 96 s on 8 vCPUs (AMD EPYC 9755).", "PBEsol single points in our DFT code, with a search for lower electronic states and Berry phases (96 atoms): 61 s on 8 vCPUs (AMD EPYC 9755).", "LDA single points in our DFT code, with a search for lower electronic states and Berry phases (96 atoms): 52 s on 8 vCPUs (AMD EPYC 9755)."]}